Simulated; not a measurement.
{"formula": "NdZnPO", "space_group": "R-3m", "property": "refractive index and optical absorption", "method": {"name": "r²SCAN by independent particles, moved to HSE06's gap, without excitons, local fields, phonons or spin–orbit coupling", "program": "our DFT code"}, "notes": ["The 4f electrons of Nd are held in the core, so every transition from or to them is missing, and the real crystal can absorb light below these onsets.", "The onsets share the error of HSE06's gap. In our tests on six semiconductors with 4f electrons in the core, HSE06's gap was narrower than the measured one, mostly an edge of absorption, by 0.35 eV on average and by up to 0.6.", "Coordinates of k are in the reciprocal axes of the conventional cell.", "The remaining notes are on the crystal's structure and ground state.", "Nd is calculated as trivalent, with its 4f electrons held in the core, so their moment and levels are left out. Its PAW file is pslibrary's, regenerated with an added f projector that was set by agreement with VASP.", "The gap in r²SCAN is typically 20 to 30% too narrow, by our tests."], "caution": "The crystal's structure or ground state is in some doubt; see the notes after the results.", "structure": {"cell": {"a": 3.979, "c": 31.129}, "sites": [["Nd", "6c", 0, 0, 0.1186], ["Zn", "6c", 0, 0, 0.3039], ["P", "6c", 0, 0, 0.3853], ["O", "6c", 0, 0, 0.1949]], "relaxed_in": "r²SCAN", "starting_structure": "a calculated one from the Materials Project"}, "values": {"refractive_index_at_long_wavelengths": 2.77, "electronic_permittivity": 7.69, "refractive_index_at_589_nm": 3.02, "refractive_index_at_589_nm_by_polarisation": {"across c": 3.03, "along c": 2.99}, "birefringence_at_long_wavelengths": 0.011, "birefringence_at_589_nm": 0.043, "abbe_number": null, "onset_of_direct_absorption_at_1_per_μm_eV": 2.69, "onset_above_band_gap_eV": 0.69, "onset_of_direct_absorption_at_10_per_μm_eV": 3.25, "direct_absorption_at_589_nm_per_μm": 0, "efficiency_of_an_ideal_solar_cell_0.5_μm_thick_by_direct_absorption_percent": 7.9}, "ground_state": {"method": "r²SCAN", "program": "our DFT code", "energy_above_hull_meV_per_atom": 0, "magnetic_order_without_4f_moments": "none"}, "notes_on_the_results": {"notes": ["Every transition is moved up by 0.49 eV, which makes the least direct gap 2.06 eV, as in HSE06. The band gap in HSE06 is 2.00 eV, and without phonons nothing is absorbed between the two.", "The transition across r²SCAN's least direct gap, at the zone-boundary point k = (0, 0, 1.5), is forbidden or nearly so: its Kane energy 2|p|²/m is under 0.01 eV. The first transition at that point whose mean Kane energy is 1 eV or more lies 0.73 eV higher.", "Direct absorption that is under 1 per μm, but can still matter in a thick piece, begins at the least direct gap of 2.06 eV.", "Some polarisation reaches 1 per μm at 2.63 eV, and at 3.04 eV all of them do, a spread of 0.41 eV. By axis, it is first reached at 2.63 eV across c and 3.04 eV along c.", "Up to 9 eV, the mean ε₂, smoothed, has peaks of 13 at 5.0 eV and 13 at 6.0 eV.", "The mean index rises by 0.2546 from 656 to 486 nm, for an Abbe number of 7.9, which doesn't count, since the crystal absorbs at or near those wavelengths.", "Sunlight (AM1.5G) offers 14.7 mA/cm² above the band gap of 2.00 eV, of which a film 500 nm thick on a mirror, with no reflection at its front, absorbs 5.2 by direct transitions. With only the radiative loss of a perfect absorber with that gap, a film's efficiency would be 7.9%.", "The remaining notes are on the crystal's structure and ground state.", "Learned potentials relaxed some other structures of this formula and put them higher, and DFT didn't calculate them, so one may still be lower."], "on_the_method": {"known_error": "We have no test with 4f electrons held in the core, and in our tests on 54 other crystals with direct gaps over 1.2 eV, it missed the refractive index measured below the gap by 3% on average."}}, "run_times": {"this_property": ["Our DFT code, HSE06 single point with band energies (8 atoms, 98 k-points, bands at 4 k-points): 53 s on 16 vCPUs (AMD EPYC).", "Our DFT code, r²SCAN single point with independent-particle optics, 2 runs (8 atoms, 121 k-points): 6 s (1 k-point for the optics, 23 empty bands) and 71 s (39 empty bands) on 4 vCPUs (AMD EPYC).", "Together these used 19 vCPU-minutes."]}}